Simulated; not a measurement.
{"reaction": "[Ba(H₂O)₉]²⁺ + C₂O₄²⁻ ⇌ [Ba(C₂O₄)(H₂O)₈] + H₂O", "what": "Binding of C₂O₄²⁻, to give Ba(II) with 1 × oxalate, at a net charge of 0", "ligand": {"name": "oxalate", "as_a_neutral_molecule": "C₂H₂O₄", "SMILES_without_its_movable_protons,_and_with_its_donors_numbered": "[O-:1]C(=[O:2])C([O-:3])=[O:4]"}, "about": "An equilibrium in water at 25 °C and infinite dilution, of the sort that decides what wet etches, cleans and polishes dissolve and keep in solution. A complex here has one central atom, and is given in its lowest form found, with whatever number of bound waters that has. Ions and ligands are crossed to fill series, so many of these species would really precipitate, polymerise or react further, or form too slowly to be seen, and none of that is considered.", "series": ["Binding of C₂O₄²⁻, to give M(II) with 1 × oxalate, at a net charge of 0", "Binding of L, with a charge of −2, to give Ba(II) with 1 × L, at a net charge of 0", "Binding of C₂O₄²⁻, to give Ba(II) with n × oxalate, at a net charge of +2 − 2n"], "method": {"solvent": "There are two models of the water, both inside a continuum. The fuller one gives each solute 12 explicit outer waters, beyond any that are bound to its centre. The other has no outer waters. The continuum has no hydrogen bonds, and hydrates small or highly charged ions too weakly, so without outer waters a reaction that neutralises charge is often too favourable by many powers of ten.", "structures": "The learned potential OrbMol-v2, with a cheap continuum and corrections from DFT, searched the number of bound waters, the donors, the protons' places, the shape and the conformation. The lowest forms were then relaxed in B3LYP-D4 by PySCF, in C-PCM water with SMD's radii, with def2-SVP on H to F, def2-TZVP on heavier atoms (less the main groups' f functions), and diffuse functions on N, chalcogens and halogens. They were ranked by their free energy in ωB97M-V, the main method, less 8 kJ/mol for each bound water, which is our estimate of its gain from outer waters. The lowest was given outer waters, as were any close second and any likely form with one or two more bound waters, which may last only among outer ones. The lowest of those was then taken, by that method and the potential's vibrations, or by DFT's own where those were in doubt. It's used in every method. The model with no outer waters uses the form from which that cluster was begun, which needn't be its own lowest. Except under its clusters, a species is described below as it is with no outer waters.", "outer_waters": "The learned potential searched about 250 arrangements of the outer waters on that form, and B3LYP-D4 relaxed the whole of the likeliest cluster in which the solute keeps its protons and ligands. Its vibrations are from one-sided differences of DFT's forces, less the potential's estimate of their anharmonic error. A solute X has the chemical potential of X(H₂O)₁₂, less that of (H₂O)₁₂ at a twelfth of the liquid's concentration. One minimum so stands for the liquid's many arrangements. Bound waters may come off as it relaxes, which leaves more than 12 outer ones, and those further ones are subtracted at water's own chemical potential. The solute's conformation isn't searched again among the waters, so it may keep an inner hydrogen bond that they would really open. A free ligand, or an ion with only water's ligands, usually has the mean of two or three independent searches. Any CCSD(T) value with outer waters is ωB97M-V's, plus what CCSD(T) changes in the reaction without them, in which each proton is for this counted as H₃O⁺ less H₂O. There is none if a species has another form among the waters.", "free_energies": "All methods share the terms for nuclear motion: a rigid rotor with B3LYP-D4's unscaled harmonic vibrations, from differences of its forces, with Grimme's free-rotor entropy for modes under about 100 cm⁻¹. Small imaginary wavenumbers, which waters' nearly free turns often give, count as real. The terms include the spin's multiplicity and the symmetry number, which for a complex and its clusters is that of its donors on the nearest ideal polyhedron, halved if it's chiral and its ligand isn't. A linear complex has the whole molecule's, if that is larger. Other forms, conformers and orbital degeneracy aren't counted. Solutes are at 1 mol/L, and water is the pure liquid.", "energies": "Final energies are single points by PySCF, in the def2-TZVPD basis with density fitting, in SMD's continuum of water at 25 °C, with SMD18's radii for Br and I and at least 2 Å for each metal. Elements past Kr have def2's scalar-relativistic core potentials, and there is no other relativity, no spin–orbit coupling and no counterpoise correction. The second continuum is C-PCM, with 1.2 times the van der Waals radii (1.32 Å for H, and at least 2.4 Å for metals) and no surface tensions. The values in a vacuum are on the same structures. There most ions with two or more negative charges don't bind their last electrons, which only the basis holds in. Ba's radius in SMD is set to 2.68 Å, from Mantina and colleagues (doi:10.1021/jp8111556), in place of PySCF's default of 2.49 Å.", "water": "With outer waters, a water molecule's chemical potential is the step from (H₂O)₁₂ to (H₂O)₁₃, by the means of about 16 searches of each. Without them, it's that of one molecule in the continuum, at 55.34 mol/L.", "properties": "Charges, spins and Wiberg's bond orders are of ωB97M-V's orbitals in SMD, in intrinsic atomic orbitals that are built on the free atoms' Hartree–Fock orbitals. The frontier levels are that calculation's too, where the lowest empty one is often a diffuse state, and the dipole is about the centre of mass.", "tests": "Of 464 species that were searched again with twice the starts, 13 came out over 14 kJ/mol lower with outer waters, which is 2.5 powers of ten in a constant, and 13 as much higher. The largest fall was 25 kJ/mol. Of 925 searches of outer waters on ions that had several, 1 ended over 25 kJ/mol above their middle one, or the lower of two. Such a stray is left out, but wouldn't be noticed in a complex with a ligand, which nearly always has only one. In 189 reactions with no outer waters, ωB97M-V/def2-QZVPPD was 2.9 kJ/mol from the main method on average (4.2% of their free energies' mean size). In 189 reactions with no outer waters, ωB97M-V by Psi4 was 0.9 kJ/mol from the main method on average (1.3% of their free energies' mean size).", "runs": "The runs below include those on rival forms, whose warnings needn't apply to the forms that are used."}, "results": [{"model": "with 12 outer waters", "equation": "[Ba(H₂O)₉]²⁺ + C₂O₄²⁻ ⇌ [Ba(C₂O₄)(H₂O)₈] + H₂O", "known_error": "Against 553 binding constants that were measured, or follow from measured constants, ωB97M-V's values with 12 outer waters were 2.5 powers of ten off on average (50% of their mean size), with a mean error of +1.8. The other methods' average misses were: PBE0-D3(BJ) 3.3, r²SCAN-D4 2.9, CCSD(T) 2.5 (on 131). Between like-charged cases that differ only in the ion or the ligand, the 2741 changes were off by 67% of their measured mean size, and 92% of the 1754 of a power of ten or more had the right sign. Within one oxidation state, the 2708 changes were off by 67% of their measured mean size, and 92% of the 1736 of a power of ten or more had the right sign. The check of ωB97M-V, whose marks were 2 powers of ten, 50% and 85%, was missed. For the 172 with a ligand that we class, like this one, as binding by two donors, the mean error was +2.3, with a standard deviation of 1.8. For the 77 with this case's charges, the mean error was +2.1, with a standard deviation of 2.1. For the 10 with this ion, the mean error was +0.8, with a standard deviation of 3.5. For the 9 with this ligand, the mean error was +1.9, with a standard deviation of 1.5.", "scatter": "Independent searches of one solute's outer waters scatter by about 6 kJ/mol, which here is a standard deviation of about 1.4 in the value.", "log₁₀ K of binding": {"ωB97M-V": 2.1, "PBE0-D3(BJ)": 3.3, "r²SCAN-D4": 2.6}, "agreement": "The 3 methods agree in sign, and span 1.2, or 57% of ωB97M-V's value. They share the structures and the model of the water, whose errors aren't in that spread."}, {"model": "with no outer waters", "equation": "[Ba(H₂O)₉]²⁺ + C₂O₄²⁻ ⇌ [Ba(C₂O₄)(H₂O)₈] + H₂O", "known_error": "Against 553 binding constants that were measured, or follow from measured constants, ωB97M-V's values with no outer waters were 9.3 powers of ten off on average (185% of their mean size), with a mean error of +9.3. The other methods' average misses were: PBE0-D3(BJ) 10.0, r²SCAN-D4 10.1, LC-ωPBE-D3(BJ) 10.4, CCSD(T) 9.1 (on 188). Between like-charged cases that differ only in the ion or the ligand, the 2741 changes were off by 121% of their measured mean size, and 93% of the 1754 of a power of ten or more had the right sign. Within one oxidation state, the 2708 changes were off by 120% of their measured mean size, and 93% of the 1736 of a power of ten or more had the right sign. The check of ωB97M-V, whose marks were 2 powers of ten, 50% and 85%, was missed. For the 172 with a ligand that we class, like this one, as binding by two donors, the mean error was +9.8, with a standard deviation of 4.6. For the 77 with this case's charges, the mean error was +10.2, with a standard deviation of 3.4. For the 10 with this ion, the mean error was +4.3, with a standard deviation of 5.2. For the 9 with this ligand, the mean error was +8.8, with a standard deviation of 1.9.", "log₁₀ K of binding": {"ωB97M-V": 3.9, "PBE0-D3(BJ)": 4.3, "r²SCAN-D4": 5.0, "LC-ωPBE-D3(BJ)": 3.1}, "agreement": "The 4 methods agree in sign, and span 1.9, or 49% of ωB97M-V's value. They share the structures and the model of the water, whose errors aren't in that spread.", "in_another_continuum": {"ωB97M-V in C-PCM": 8.2}}], "free_energy's_parts_kJ_per_mol": {"ωB97M-V energy in a vacuum": -1352.6, "ωB97M-V SMD solvation": 1284.7, "B3LYP-D4 nuclear motion, with spin and symmetry": 45.5, "total with no outer waters": -22.5, "ωB97M-V change to the model with outer waters": 10.5, "total with 12 outer waters": -12.0}, "species": [{"species": "[Ba(H₂O)₉]²⁺", "spin": "singlet", "coordination_number": 9, "shape": "tricapped trigonal prismatic", "bonds_to_the_centre": [{"donor": "H₂O", "B3LYP-D4_lengths_Å": [2.837, 2.84, 2.84, 2.843, 2.843, 2.843, 2.853, 2.855, 2.857], "ωB97M-V_bond_orders": [0.04, 0.04, 0.04, 0.04, 0.04, 0.04, 0.04, 0.04, 0.04]}], "ωB97M-V_charges_e": {"Ba": 1.83, "H₂O, on average": 0.02}, "most_positive_proton": {"on": "O", "ωB97M-V_charge_e": 0.421, "B3LYP-D4_bond_length_Å": 0.969}, "ωB97M-V_levels_eV": {"highest filled": -11.929, "lowest empty": 0.195}, "ωB97M-V_dipole_D": 3.7, "ωB97M-V_SMD_solvation_energy_kJ_per_mol": -777.5, "B3LYP-D4_zero_point_energy_kJ_per_mol": 541.3, "B3LYP-D4_symmetric_stretch_of_the_bonds_to_the_centre_cm⁻¹": 205, "symmetry_number": 6, "searched": {"relaxations by the learned potential": 132, "constitutions ranked by DFT": 6, "forms that DFT began to relax": 6}, "other_forms": [{"form": "[Ba(H₂O)₈]²⁺", "spin": "singlet", "shape": "square antiprismatic", "donors": {"H₂O": 8}, "free_energy_above_it_with_no_outer_waters_kJ_per_mol": {"ωB97M-V": -0.6, "PBE0-D3(BJ)": -3.5, "r²SCAN-D4": 1.4, "LC-ωPBE-D3(BJ)": -4.7}}, {"form": "[Ba(H₂O)₇]²⁺", "spin": "singlet", "shape": "capped trigonal prismatic", "donors": {"H₂O": 7}, "free_energy_above_it_with_no_outer_waters_kJ_per_mol": {"ωB97M-V": 2.5, "PBE0-D3(BJ)": -2.9, "r²SCAN-D4": 5.3, "LC-ωPBE-D3(BJ)": -4.9}}], "forms_compared_with_outer_waters": {"about": "Each is from its own search, and as DFT left it. Their free energies are by ωB97M-V and the learned potential's vibrations, and are unsure by about 10 kJ/mol. ", "forms": [{"form": "[Ba(H₂O)₉]²⁺", "spin": "singlet", "shape": "capped square antiprismatic", "donors": {"H₂O": 9}, "free_energy_kJ_per_mol": 0}, {"form": "[Ba(H₂O)₈]²⁺", "spin": "singlet", "shape": "square antiprismatic", "donors": {"H₂O": 8}, "free_energy_kJ_per_mol": 4}]}, "its_clusters_with_outer_waters": [{"hydrogen_bonds_given_to_the_outer_waters": 17, "hydrogen_bonds_taken_from_them": 6, "ωB97M-V_charge_on_them_e": 0.55, "B3LYP-D4_bonds_to_the_centre_Å": {"H₂O": [2.805, 2.842, 2.847, 2.872, 2.889, 2.909, 2.936, 2.967, 2.967]}, "ωB97M-V_chemical_potential_less_that_with_no_outer_waters_kJ_per_mol": 20.3}, {"hydrogen_bonds_given_to_the_outer_waters": 15, "hydrogen_bonds_taken_from_them": 7, "ωB97M-V_charge_on_them_e": 0.37, "B3LYP-D4_bonds_to_the_centre_Å": {"H₂O": [2.824, 2.869, 2.894, 2.898, 2.91, 2.918, 2.924, 2.926, 2.927]}, "ωB97M-V_chemical_potential_less_that_with_no_outer_waters_kJ_per_mol": 21.2}]}, {"species": "C₂O₄²⁻", "spin": "singlet", "ωB97M-V_most_negative_donor's_charge_e": -0.78, "ωB97M-V_levels_eV": {"highest filled": -8.676, "lowest empty": 1.176}, "ωB97M-V_dipole_D": 0.0, "ωB97M-V_SMD_solvation_energy_kJ_per_mol": -932.7, "B3LYP-D4_zero_point_energy_kJ_per_mol": 61.3, "symmetry_number": 4, "searched": {"relaxations by the learned potential": 176, "constitutions ranked by DFT": 1, "forms that DFT began to relax": 2}, "its_clusters_with_outer_waters": [{"hydrogen_bonds_given_to_the_outer_waters": 0, "hydrogen_bonds_taken_from_them": 8, "ωB97M-V_charge_on_them_e": -0.58, "ωB97M-V_chemical_potential_less_that_with_no_outer_waters_kJ_per_mol": -24.8}, {"hydrogen_bonds_given_to_the_outer_waters": 0, "hydrogen_bonds_taken_from_them": 8, "ωB97M-V_charge_on_them_e": -0.53, "ωB97M-V_chemical_potential_less_that_with_no_outer_waters_kJ_per_mol": -19.6}, {"hydrogen_bonds_given_to_the_outer_waters": 0, "hydrogen_bonds_taken_from_them": 8, "ωB97M-V_charge_on_them_e": -0.59, "ωB97M-V_chemical_potential_less_that_with_no_outer_waters_kJ_per_mol": -25.5}]}, {"species": "[Ba(C₂O₄)(H₂O)₈]", "spin": "singlet", "coordination_number": 9, "shape": "tricapped trigonal prismatic", "bonds_to_the_centre": [{"donor": "carboxyl O of C₂O₄", "B3LYP-D4_lengths_Å": [2.793], "ωB97M-V_bond_orders": [0.05]}, {"donor": "H₂O", "B3LYP-D4_lengths_Å": [2.809, 2.815, 2.828, 2.867, 2.876, 2.878, 2.881, 3.009], "ωB97M-V_bond_orders": [0.04, 0.04, 0.04, 0.03, 0.04, 0.04, 0.04, "under 0.03"]}], "ωB97M-V_charges_e": {"Ba": 1.82, "C₂O₄": -1.76, "H₂O, on average": -0.01}, "most_positive_proton": {"on": "O", "ωB97M-V_charge_e": 0.423, "B3LYP-D4_bond_length_Å": 0.97}, "ωB97M-V_levels_eV": {"highest filled": -9.235, "lowest empty": 0.31}, "ωB97M-V_dipole_D": 35.82, "ωB97M-V_SMD_solvation_energy_kJ_per_mol": -394.7, "B3LYP-D4_zero_point_energy_kJ_per_mol": 559.5, "symmetry_number": 1, "searched": {"relaxations by the learned potential": 220, "constitutions ranked by DFT": 32, "forms that DFT began to relax": 9}, "other_forms": [{"form": "[Ba(C₂O₄)(H₂O)₇]", "spin": "singlet", "shape": "dodecahedral", "donors": {"carboxyl O of C₂O₄": 1, "H₂O": 7}, "free_energy_above_it_with_no_outer_waters_kJ_per_mol": {"ωB97M-V": -10.0, "PBE0-D3(BJ)": -12.6, "r²SCAN-D4": -7.8, "LC-ωPBE-D3(BJ)": -15.6}}, {"form": "[Ba(C₂O₄)(H₂O)₅]", "spin": "singlet", "shape": "pentagonal bipyramidal", "donors": {"carboxyl O of C₂O₄": 2, "H₂O": 5}, "free_energy_above_it_with_no_outer_waters_kJ_per_mol": {"ωB97M-V": -15.1, "PBE0-D3(BJ)": -15.5, "r²SCAN-D4": -4.2, "LC-ωPBE-D3(BJ)": -26.0}}], "B3LYP-D4_harmonic_wavenumbers_cm⁻¹": "6i 25 29 39 40 41 46 50 55 60 63 67 71 74 82 85 88 96 102 113 130 132 136 151 160 167 172 184 187 199 204 204 209 218 221 230 233 238 253 294 301 304 320 330 337 353 359 448 457 484 508 514 586 745 746 825 837 877 908 1340 1502 1562 1563 1566 1576 1578 1578 1589 1599 1606 1613 3218 3297 3616 3664 3716 3766 3766 3768 3821 3822 3823 3825 3830 3844 3846 3848", "B3LYP-D4_atoms_Å": "Ba 0.000 0.000 0.000; O 0.874 2.592 -0.564; C 0.558 3.485 0.266; O -0.626 3.801 0.576; C 1.712 4.212 1.007; O 2.563 3.464 1.570; O 1.714 5.464 0.999; O -0.332 -2.660 -1.016; O -2.563 -1.301 0.190; O -0.936 0.415 -2.690; O 0.146 -1.832 2.125; O 2.319 -0.678 -1.445; O -2.163 1.956 -0.741; O 2.249 0.780 1.526; O -1.013 1.431 2.280; H -1.298 -2.693 -0.896; H -0.182 -2.903 -1.942; H -3.338 -0.903 -0.237; H -2.891 -1.623 1.044; H -1.432 -0.238 -3.204; H -1.605 1.042 -2.348; H 0.561 -1.652 2.982; H 0.246 -2.787 1.994; H 3.117 -0.135 -1.350; H 2.301 -0.932 -2.381; H -1.719 2.726 -0.299; H -3.036 1.879 -0.327; H 2.366 0.482 2.440; H 2.376 1.768 1.554; H -1.100 2.359 1.991; H -1.890 1.194 2.619", "forms_compared_with_outer_waters": {"about": "Each is from its own search, and as DFT left it. Their free energies are by ωB97M-V and the learned potential's vibrations, and are unsure by about 10 kJ/mol. ", "forms": [{"form": "[Ba(C₂O₄)(H₂O)₈]", "spin": "singlet", "shape": "capped square antiprismatic", "donors": {"carboxyl O of C₂O₄": 1, "H₂O": 8}, "free_energy_kJ_per_mol": 0}, {"form": "[Ba(C₂O₄)(H₂O)₇]", "spin": "singlet", "shape": "dodecahedral", "donors": {"carboxyl O of C₂O₄": 1, "H₂O": 7}, "free_energy_kJ_per_mol": 12}]}, "its_clusters_with_outer_waters": [{"hydrogen_bonds_given_to_the_outer_waters": 12, "hydrogen_bonds_taken_from_them": 9, "ωB97M-V_charge_on_them_e": 0.05, "B3LYP-D4_bonds_to_the_centre_Å": {"carboxyl O of C₂O₄": [2.846], "H₂O": [2.852, 2.879, 2.88, 2.886, 2.886, 2.9, 2.937, 2.941]}, "ωB97M-V_chemical_potential_less_that_with_no_outer_waters_kJ_per_mol": -1.2}], "the_first_cluster's_B3LYP-D4_atoms_Å": "Ba 0.000 0.000 0.000; O 0.947 2.677 -0.192; C 0.855 3.393 0.836; O -0.215 3.654 1.459; C 2.170 3.957 1.427; O 3.065 3.102 1.692; O 2.263 5.193 1.611; O 0.126 -2.581 -1.395; O -2.196 -1.549 1.053; O -1.804 -0.142 -2.240; O 1.128 -2.196 1.484; O 1.629 0.234 -2.329; O -2.006 2.095 0.019; O 2.613 0.474 1.130; O -0.438 1.084 2.699; H -0.119 -2.502 -2.341; H 1.059 -2.879 -1.370; H -2.941 -1.454 0.417; H -1.911 -2.492 1.007; H -1.492 -0.716 -2.972; H -1.941 0.762 -2.607; H 1.614 -1.963 2.308; H 0.512 -2.920 1.690; H 2.522 -0.063 -2.021; H 1.393 -0.374 -3.046; H -1.536 2.762 0.573; H -2.872 1.899 0.449; H 2.778 -0.028 1.957; H 2.785 1.427 1.344; H -0.504 2.043 2.519; H -1.344 0.796 2.962; O 0.343 6.948 0.751; H 0.841 7.753 0.549; H 1.026 6.302 1.061; O 2.738 -3.088 -0.549; H 2.266 -2.856 0.289; H 3.160 -3.945 -0.391; O 1.215 0.683 4.831; H 0.676 0.341 5.560; H 0.574 0.858 4.094; O -2.140 2.550 -2.650; H -3.024 2.848 -2.908; H -2.151 2.525 -1.659; O 2.665 -1.107 3.441; H 3.413 -1.484 3.927; H 2.186 -0.507 4.071; O -0.719 -2.010 -3.996; H -1.301 -2.612 -4.487; H -0.054 -1.718 -4.640; O 5.409 3.944 2.817; H 5.891 3.125 3.005; H 4.556 3.646 2.412; O -4.406 1.219 1.058; H -4.038 0.812 1.872; H -4.413 0.489 0.401; O -4.038 -0.815 -0.848; H -4.660 -1.380 -1.330; H -3.304 -0.599 -1.479; O 3.909 -0.602 -1.050; H 3.646 -1.540 -0.925; H 3.578 -0.165 -0.229; O -1.003 -3.983 0.669; H -1.474 -4.805 0.471; H -0.656 -3.648 -0.193; O -2.919 -0.004 3.117; H -2.684 -0.732 2.484; H -3.201 -0.434 3.938"}], "run_times": ["a search by a learned potential (OrbMol-v2, with a cheap continuum), with single points and forces by B3LYP-D4 in C-PCM water in PySCF (31 atoms): 397 s on 8 vCPUs (Intel Xeon).", "relaxation of the likeliest forms by B3LYP-D4 in C-PCM water, in PySCF (31 atoms): 2,583 s on 8 vCPUs (AMD EPYC).", "a search by a learned potential (OrbMol-v2, with a cheap continuum), with single points by B3LYP-D4 in C-PCM water in PySCF, 2 runs (3 to 6 atoms): 18 to 52 s each on 8 vCPUs (AMD EPYC).", "relaxation of the likeliest forms by B3LYP-D4 in C-PCM water, in PySCF, 2 runs (3 to 6 atoms): 17 to 27 s each on 4 vCPUs (AMD EPYC).", "vibrations by B3LYP-D4 in C-PCM water, in PySCF, 2 runs (3 to 6 atoms): 5 to 36 s each on 4 vCPUs (AMD EPYC).", "def2-TZVPD single points in PySCF, in four functionals in SMD water, and in ωB97M-V also in C-PCM and a vacuum, 8 runs (3 to 31 atoms): 11 to 1,624 s each on 4 vCPUs (AMD EPYC, Intel Xeon).", "vibrations by B3LYP-D4 in C-PCM water, in PySCF, 7 runs (22 to 31 atoms): 326 to 2,336 s each on 16 vCPUs (AMD EPYC).", "a search of outer waters by a learned potential (OrbMol-v2, with a cheap continuum), 9 runs (42 to 67 atoms): 415 to 1,365 s each on 32 vCPUs (AMD EPYC, Intel Xeon).", "relaxation with outer waters by B3LYP-D4 in C-PCM water, in PySCF, 7 runs (42 to 64 atoms): 591 to 2,362 s each on 16 vCPUs (AMD EPYC, Intel Xeon).", "def2-TZVPD single points in PySCF, in three functionals in SMD water, 6 runs (61 to 67 atoms): 760 to 1,557 s each on 32 vCPUs (AMD EPYC, Intel Xeon).", "vibrations with outer waters by B3LYP-D4 in C-PCM water, in PySCF, 13 runs (42 to 67 atoms): 1,340 to 4,805 s each on 32 vCPUs (AMD EPYC, Intel Xeon).", "def2-TZVPD single points in PySCF, in three functionals in SMD water, 3 runs (42 atoms): 539 to 714 s each on 16 vCPUs (AMD EPYC).", "a search by a learned potential (OrbMol-v2, with a cheap continuum), with single points and forces by B3LYP-D4 in C-PCM water in PySCF (31 atoms): 1,038 s on 16 vCPUs (Intel Xeon).", "relaxation of the likeliest forms by B3LYP-D4 in C-PCM water, in PySCF, 2 runs (31 atoms): 335 to 1,667 s each on 16 vCPUs (AMD EPYC, Intel Xeon).", "def2-TZVPD single points in PySCF, in four functionals in SMD water, and in ωB97M-V also in C-PCM and a vacuum, 3 runs (28 to 31 atoms): 575 to 1,461 s each on 8 vCPUs (AMD EPYC, Intel Xeon).", "relaxation with outer waters by B3LYP-D4 in C-PCM water, in PySCF, 2 runs (64 to 67 atoms): 866 to 1,623 s each on 32 vCPUs (AMD EPYC)."]}